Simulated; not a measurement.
{"formula": "K4HgPu3O12", "space_group": "Im-3m", "property": "band gap", "method": {"name": "HSE06, without phonons or spin–orbit coupling", "program": "dft", "known_error": "We have no test on such magnets, and in our tests on four magnetic dioxides of actinides HSE06 missed the measured gap by 0.3 eV on average."}, "notes": ["Whether the gap is direct is left open, since the calculated cell is nearly 4 copies of a smaller one, whose bands it folds together.", "HSE06 with spin–orbit coupling isn't set up here for magnets.", "Spin–orbit coupling, which is left out, splits a partly filled f shell, and may change this gap markedly.", "The remaining notes are on the crystal's structure and ground state.", "A partly filled 5f shell has several states in r²SCAN, and a calculation can end in one that is up to 0.1 eV per atom above the lowest, with another gap and another ranking of the magnetic orders.", "r²SCAN puts the filled 5f levels of plutonium too high and the empty ones too low, so the real gap may be much wider than r²SCAN's, as it was by 1.5 to 2 eV in our tests of three dioxides.", "r²SCAN can choose the wrong magnetic order, or give one to a crystal that really has none."], "caution": "The crystal's structure or ground state is in some doubt; see the notes after the results.", "values": {"band_gap_eV": 1.46, "gap_type": null, "least_direct_gap_eV": null, "band_gap_with_spin_orbit_eV": null}, "structure": {"cell": {"a": 8.513}, "sites": [["K", "8c", 0.25, 0.25, 0.25], ["Hg", "2a", 0, 0, 0], ["Pu", "6b", 0, 0.5, 0.5], ["O", "12d", 0.25, 0, 0.5], ["O", "12e", 0.275, 0, 0]], "relaxed_in": "r²SCAN", "starting_structure": "a calculated one from the Alexandria database"}, "ground_state": {"method": "r²SCAN", "program": "dft", "energy_above_hull_meV_per_atom": 35, "band_gap_eV": 0.09, "band_gap_with_spin_orbit_eV": 0.0, "magnetic_order": "ferromagnetic", "kind_of_order_is_decided_in_this_method": false}, "notes_on_the_results": {"notes": ["The remaining notes are on the crystal's structure and ground state.", "The ground state's moments on plutonium are the spins alone, without the orbital moments that spin–orbit coupling brings. The real moments on plutonium, and their order, may be quite different, or they may vanish.", "The magnetic order is undecided, since the lowest states are too close to rank with confidence.", "The gap depends on the order: in r²SCAN and on the same k-points, another state, with opposed spins and no net moment, has a gap of 0.59 eV."]}, "run_times": {"this_property": ["HSE06 single point with band energies, 2 runs (20 atoms, 3×3×3 k-mesh, bands at 3 k-points, spin-polarised): 2.4 to 3.2 min each on 16 vCPUs (Intel Xeon).", "PBEsol+U single point, 2 runs (20 atoms, 2×2×2 k-mesh, spin-polarised): 12 s each on 4 vCPUs (Intel Xeon).", "PBEsol+U search for the lowest filling of the orbitals (20 atoms, 2×2×2 k-mesh, spin-polarised, light settings): 3.0 min on 4 vCPUs (Intel Xeon).", "Together these used 1.7 vCPU-hours."]}}